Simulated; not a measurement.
{"formula": "FeRh6Ga", "space_group": "C2/m", "property": "relaxed structure and formation energy", "method": {"name": "r²SCAN", "program": "dft", "known_error": "On magnetic metals in our tests, it missed measured formation enthalpies by 0.08 eV per atom and volumes by 2% on average. Its competing phases and elements may have used any of our builds. Put on one zero, their energies agreed within 0.13 meV per atom in nine of ten, but about one magnetic run in fifty ended in another state."}, "notes": ["A learned potential took the relaxation's first steps, and DFT finished it. No distortion of lower symmetry was looked for, except any that an order of spins or orbitals brings, so the crystal may be unstable against one.", "The hull is built from a list of measured and predicted phases of these elements, in the same method. Most of those were relaxed by a learned potential and then loosely by DFT, which in a few left the potential's cell as it was.", "In our tests the cohesive energies of 22 transition metals missed by 0.4 eV per atom on average, and a compound carries its elements' errors in proportion.", "The states at the Fermi level are averaged over about 0.1 eV.", "A label such as Rh1 counts that element's sites, in the structure's order.", "The formation energy is relative to ferromagnetic bcc Fe, fcc Rh and α-Ga.", "Our list of phases has no other structure of this formula, so none was compared.", "r²SCAN puts the magnetic metals Cr, Fe and Co too low in energy beside many of their compounds, so one that has been made can seem unstable, most of all where that element is among its competing phases. In our tests, the formation energies of CoSb, Co₂P, Zr₂Co, HfCo₂, FeGe, FeSi and Cr₃Si lay about 0.1 to 0.2 eV per atom above measured ones, but those of Pt's alloys with Cr or Fe (CrPt₃, FePt, FePt₃ and Fe₃Pt) lay about as far below.", "r²SCAN can give a metal moments that are too large, or that the real one lacks, and can choose the wrong order."], "structure": {"cell": {"a": 8.401, "b": 3.814, "c": 7.63, "beta": 117.05}, "sites": [["Fe", "2a", 0, 0, 0], ["Rh", "4i", 0.2488, 0, 0.8756], ["Rh", "4i", 0.2506, 0, 0.3739], ["Rh", "4i", 0.4988, 0, 0.7547], ["Ga", "2c", 0, 0, 0.5]], "relaxed_in": "r²SCAN", "before_relaxation": {"source": "a calculated one from the Alexandria database", "space_group": "C2/m", "cell": {"a": 8.488, "b": 3.84, "c": 7.699, "beta": 116.97}, "sites": [["Fe", "2a", 0, 0, 0], ["Rh", "4i", 0.2502, 0, 0.8764], ["Rh", "4i", 0.251, 0, 0.3738], ["Rh", "4i", 0.4992, 0, 0.7558], ["Ga", "2c", 0, 0, 0.5]]}}, "values": {"formation_energy_eV_per_atom": -0.219, "energy_above_hull_meV_per_atom": 55, "cohesive_energy_eV_per_atom": 5.24, "band_gap_eV": 0.0, "states_at_fermi_level_per_eV_per_atom": 0.73, "unenhanced_sommerfeld_coefficient_mJ_per_K2_per_mol_of_atoms": 1.71, "density_g_per_cm3": 11.33, "volume_Å3_per_atom": 13.61, "magnetic_order": "antiferromagnetic", "kind_of_order_is_decided_in_this_method": true, "net_moment_μB_per_formula_unit": 0.0, "dimensions_of_bonding": 3, "is_polar": false, "nearest_neighbours_Å": {"Rh–Rh": 2.65, "Fe–Rh": 2.66, "Rh–Ga": 2.67}, "neighbours": {"Fe": "12 Rh (2 at 2.66, 6 at 2.67 and 4 at 2.68 Å) [cuboctahedron]", "Rh1": "8 Rh at 2.65 to 2.70 Å, 3 Fe (1 at 2.66 and 2 at 2.68 Å) and 1 Ga at 2.67 Å [cuboctahedron]", "Rh2": "1 Fe at 2.67 Å, 3 Ga (2 at 2.67 and 1 at 2.68 Å) and 8 Rh (2 at 2.67, 4 at 2.70 and 2 at 2.71 Å) [cuboctahedron]", "Rh3": "8 Rh (2 at 2.65, 4 at 2.67 and 2 at 2.70 Å), 2 Fe at 2.67 Å and 2 Ga at 2.73 Å [cuboctahedron]", "Ga": "12 Rh (6 at 2.67, 2 at 2.68 and 4 at 2.73 Å) [cuboctahedron]"}, "shortest_distances_of_other_pairs_Å": {"Fe–Fe": 3.81, "Ga–Ga": 3.81, "Fe–Ga": 3.81}, "lowest_mixture_of_other_formulas": [{"formula": "Rh2FeGa", "space_group": "Fm-3m", "share_of_atoms": 0.5, "formation_energy_eV_per_atom": -0.548, "structure_is_from": "the Materials Project"}, {"formula": "Rh", "share_of_atoms": 0.5}], "energy_above_that_mixture_meV_per_atom": 55}, "run_times": {"relaxation_and_ground_state": ["The learned potential PET-OMat, first guess at the structure, which DFT may not use (8 atoms): 8 s on 4 vCPUs (AMD EPYC).", "r²SCAN single point, 3 runs (8 atoms): from 10 s (288 k-points, light settings) to 17 s (288 k-points, spin-polarised, light settings) on 4 vCPUs (AMD EPYC), summing to 40 s.", "r²SCAN single point, 12 runs (spin-polarised): from 9 s (16 atoms, 144 k-points, light settings) to 72 s (32 atoms, 120 k-points, light settings) on 16 vCPUs (AMD EPYC), summing to 4.8 min.", "r²SCAN relaxation, 3 runs (spin-polarised): from 24 s (16 atoms, 200 k-points, 4 steps) to 27 s (8 atoms, 882 k-points, 4 steps) on 16 vCPUs (AMD EPYC), summing to 77 s.", "r²SCAN single point with band energies (16 atoms, 432 k-points, bands at 333 k-points, spin-polarised): 69 s on 16 vCPUs (AMD EPYC).", "Together these used 2.0 vCPU-hours."]}}